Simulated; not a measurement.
{"formula": "MnRhPtIn", "space_group": "I-4m2", "property": "Bader charges", "method": {"name": "r²SCAN, with Bader's analysis of the density", "program": "our DFT code", "known_error": "In our tests on over 100 crystals, our DFT code's and VASP's mean charges of an element differed by 0.01 e in the median, and by about 0.3 e at most, in perchlorates, where our DFT code's match a calculation with all the electrons."}, "notes": ["A Bader charge is not an oxidation state: in a salt it's usually smaller, and in an alloy it also counts how the atoms share the space.", "Our own script averages the atoms' charges, and gives any maximum of the density on a bond between two like atoms of a non-metal or metalloid to those atoms.", "Electrons between the atoms, as in an electride, count as an atom's unless the density has a maximum there.", "The values leave out spin–orbit coupling.", "The remaining notes are on the crystal's structure and ground state.", "r²SCAN can give a metal moments that are too large, or that the real one lacks, and can choose the wrong order."], "caution": "The crystal's structure or ground state is in some doubt; see the notes after the results.", "structure": {"cell": {"a": 4.217, "c": 7.055}, "sites": [["Mn", "2a", 0, 0, 0], ["Rh", "2c", 0, 0.5, 0.25], ["Pt", "2d", 0, 0.5, 0.75], ["In", "2b", 0, 0, 0.5]], "relaxed_in": "r²SCAN", "starting_structure": "a calculated one from the Alexandria database"}, "values": {"mean_charges_e": {"Mn": 0.92, "Rh": -0.61, "Pt": -1.06, "In": 0.75}, "mean_basin_volumes_Å3": {"Mn": 10.8, "Rh": 17.5, "Pt": 20.2, "In": 14.2}}, "ground_state": {"method": "r²SCAN", "program": "our DFT code", "energy_above_hull_meV_per_atom": 35, "magnetic_order": "antiferromagnetic"}, "notes_on_the_results": {"notes": ["The remaining notes are on the crystal's structure and ground state.", "The crystal's relaxation began in space group F-43m with 4 atoms in the primitive cell, and didn't keep that symmetry.", "Against the structure on which the magnetic orders were first compared, the lowest one's relaxation strains the crystal by up to 11.0%."]}, "run_times": {"this_property": ["Our DFT code, r²SCAN single point with Bader charges (8 atoms, 720 k-points, spin-polarised): 56 s on 4 vCPUs (AMD EPYC)."]}}